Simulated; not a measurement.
{"formula": "Mn6Co5Ir", "space_group": "Immm", "property": "electric field gradients and quadrupole couplings", "method": {"name": "r²SCAN", "program": "dft", "known_error": "These runs use the DFT code's usual PAW data, as the ground state did."}, "notes": ["The gradients are for atoms at rest. Vzz is the tensor's principal value of largest size. A coupling is the size of eQVzz/h, for the isotope's tabulated quadrupole moment Q (Stone, IAEA, INDC(NDS)-0833, 2021). A site's number counts its element's sites in the structure's order.", "Spin–orbit coupling is left out, which can move the gradients at and beside Ir. In our tests it moved some heavy elements' by next to nothing, and Bi's in Bi₂Se₃ by over half.", "The gradients are those of the magnetic state, whose order, uneven filling of the orbitals or slight distortion can give a site a gradient or an asymmetry that the structure's symmetry forbids. Where it makes a site's atoms differ, the largest is given. An NQR line leaves out the hyperfine field of that order, which would split it.", "The remaining notes are on the crystal's structure and ground state.", "r²SCAN puts the magnetic metals Cr, Fe and Co too low in energy beside many of their compounds, so one that has been made can seem unstable, most of all where that element is among its competing phases.", "r²SCAN can give a metal moments that are too large, or that the real one lacks, and can choose the wrong order.", "r²SCAN's large moments on Mn made several metals' volumes over 5% too large in our tests."], "caution": "Some of these results are doubtful; see the notes after them.", "structure": {"cell": {"a": 4.073, "b": 5.76, "c": 12.207}, "sites": [["Mn", "4g", 0, 0.2391, 0], ["Mn", "8l", 0, 0.255, 0.3295], ["Co", "2b", 0, 0.5, 0.5], ["Co", "4i", 0, 0, 0.1673], ["Co", "4j", 0.5, 0, 0.3349], ["Ir", "2c", 0.5, 0.5, 0]], "relaxed_in": "r²SCAN", "starting_structure": "a calculated one from the Alexandria database"}, "values": {"sites": {"Mn1": {"Vzz_1e21_V_per_m2": 0.4, "asymmetry": 0.61, "isotope": "55Mn", "quadrupole_coupling_size_MHz": 3.2, "highest_NQR_line_MHz": 0.904}, "Mn2": {"Vzz_1e21_V_per_m2": -0.32, "asymmetry": 0.63, "isotope": "55Mn", "quadrupole_coupling_size_MHz": 2.53, "highest_NQR_line_MHz": 0.712}, "Co1": {"Vzz_1e21_V_per_m2": 1.43, "asymmetry": 0.08, "isotope": "59Co", "quadrupole_coupling_size_MHz": 14.6, "highest_NQR_line_MHz": 3.12}, "Co2": {"Vzz_1e21_V_per_m2": 0.35, "asymmetry": 0.36, "isotope": "59Co", "quadrupole_coupling_size_MHz": 3.57, "highest_NQR_line_MHz": 0.755}, "Co3": {"Vzz_1e21_V_per_m2": -0.58, "asymmetry": 0.42, "isotope": "59Co", "quadrupole_coupling_size_MHz": 5.86, "highest_NQR_line_MHz": 1.23}, "Ir": {"Vzz_1e21_V_per_m2": 2.01, "asymmetry": 0.49, "Vzz_axis": "along b", "isotope": "191Ir", "quadrupole_coupling_size_MHz": 39.7, "highest_NQR_line_MHz": 20.7}}}, "ground_state": {"method": "r²SCAN", "program": "dft", "energy_above_hull_meV_per_atom": 64, "magnetic_order": "ferromagnetic"}, "notes_on_the_results": {"notes": ["At Ir, a coarser mesh of k-points changes the gradient by 8%.", "By Löwdin's projections in the DFT code, Ir's d orbitals hold 8.06 electrons, and dxy + dx²−y² − (dxz + dyz)/2 − dz² is +0.02, with z along the axis of Vzz. These counts move charge from anions to cations, so they compare only between sites with like neighbours, and to about 0.03 electron. A positive imbalance makes Vzz more positive, but uneven p orbitals, which aren't counted, often outweigh it.", "The gradient at Ir is less sure than the known error says.", "At Mn1, Mn2, Co1, Co2 and Co3, a coarser mesh of k-points may change the gradient by up to a quarter, or by 0.04 × 10²¹ V/m² where it is small."]}, "run_times": {"this_property": ["r²SCAN single point with electric field gradients (12 atoms, 1,296 k-points, spin-polarised): 85 s on 16 vCPUs (Intel Xeon).", "r²SCAN single point with electric field gradients on a coarser k-mesh as a check (12 atoms, 576 k-points, spin-polarised): 96 s on 4 vCPUs (Intel Xeon).", "r²SCAN single point (12 atoms, 576 k-points, spin-polarised): 42 s on 16 vCPUs (AMD EPYC).", "Together these used 40 vCPU-minutes."]}}